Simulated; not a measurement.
{"formula": "YPtAs", "space_group": "P6_3/mmc", "property": "phonon-limited electrical resistivity", "method": {"name": "Harmonic phonons and their coupling to the electrons by linear response in r²SCAN, without spin–orbit coupling, and then the Boltzmann equation, whose result our own script scales to the converged plasma energy", "program": "dft", "known_error": "In our tests it gave 0.35 to 1.6 times the measured resistivities of 37 compounds, and typically 0.85 times."}, "notes": ["The mesh of phonons stands for a supercell 13 Å wide. The electrons' smearing of 0.4 eV, with which the phonons were calculated, can hide a weak charge-density wave. For the sums over the Fermi surface, the phonons and their coupling were interpolated onto a much denser mesh.", "The resistivity that is given without an axis is the inverse of the conductivity's mean over directions, the mean free path is a mean too, and the plasma energy a root mean square.", "Spin–orbit coupling is left out, which may matter with Pt.", "In our tests on 20 superconductors, λ in r²SCAN was typically 1.5 times the value inferred from experiment."], "caution": "Some of these results are doubtful; see the notes after them.", "values": {"resistivity_300K_microohm_cm": 44, "resistivity_by_axis_300K_microohm_cm": {"a": 48, "c": 38}, "resistivity_rise_300K_percent_per_K": 0.35, "resistivity_77K_microohm_cm": 8.7, "resistivity_of_8nm_wire_along_best_of_three_axes_300K_microohm_cm": 53, "current_weighted_mean_free_path_300K_nm": 8.4, "drude_lifetime_300K_fs": 12, "electronic_thermal_conductivity_by_wiedemann_franz_300K_W_per_m_K": 17, "plasma_energy_eV": 3.0, "plasma_energy_by_axis_eV": {"a": 2.8, "c": 3.5}, "root_mean_square_fermi_speed_1e6_m_per_s": 0.54, "states_of_both_spins_at_fermi_level_per_eV_per_atom": 0.24, "electron_phonon_coupling_lambda": 0.32, "transport_electron_phonon_coupling": 0.35, "phonon_energy_below_which_half_of_the_transport_coupling_lies_meV": 11, "phonon_energy_below_which_half_of_the_resistivity_at_77K_lies_meV": 9.0}, "structure": {"cell": {"a": 4.268, "c": 15.354}, "sites": [["Y", "2a", 0, 0, 0], ["Y", "2b", 0, 0, 0.25], ["Pt", "4f", "1/3", "2/3", 0.1346], ["As", "4f", "1/3", "2/3", 0.6172]], "relaxed_in": "r²SCAN", "starting_structure": "a calculated one from the Materials Project"}, "ground_state": {"method": "r²SCAN", "program": "dft", "energy_above_hull_meV_per_atom": 0, "magnetic_order": "none"}, "notes_on_the_results": {"notes": ["In μΩ cm, the resistivity is 1207 times the transport coupling, λ_tr, over the square of the plasma energy in eV, times 0.98 for how fully 300 K excites the phonons, and times 0.99 for the rest: the current favours the states that scatter least, and the bands change within kT of the Fermi level. The rise with temperature and the value at 77 K are by Ziman's formula, which at 77 K lay 10 to 80% above the full Boltzmann equation in our tests.", "The wire is a square one along c, the best of three directions at right angles, whose walls scatter every electron diffusely. Wires in other directions may differ: in our two tests on cubic metals, they gave up to 7% more in NiAl, and about twice as much in ReO₃.", "The mean free path isn't scaled to the converged plasma energy, and its convergence with the mesh for the Fermi surface wasn't checked. With an eighth of the points on the mesh for the Fermi surface, the resistivity comes out 2% higher, and changes by up to 5% along single directions, and the wire's differs by 4%. The full mesh's density of states is within 3% of the converged one. The phonons' own mesh wasn't refined. The phonons were calculated directly at none of the wavevectors that would double the primitive cell, so an instability there could be missed."]}, "run_times": {"this_property": ["r²SCAN single point, 2 runs (12 atoms): 8 s (54 k-points) and 25 s (576 k-points) on 4 vCPUs (AMD EPYC).", "r²SCAN relaxation (12 atoms, 243 k-points, 2 steps): 7 s on 16 vCPUs (AMD EPYC).", "r²SCAN DFPT electron–phonon coupling with its ground state, Boltzmann resistivity and Eliashberg equations (12 atoms, 243 k-points, 9-point q-mesh, 4,608-point fine k- and q-mesh): 42 min on 60 vCPUs (Intel Xeon).", "Together these used 42 vCPU-hours."]}}